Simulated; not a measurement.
{"formula": "Ir5Al6", "space_group": "Immm", "property": "optical response and colour of a metal", "method": {"name": "r²SCAN", "program": "dft", "known_error": "In our tests on 21 metals, its reflectance near 633 nm missed the measured one by 4 percentage points in the median, but by 19 to 28 in copper, TiN and AuAl₂, and in an earlier test by 38 in VN."}, "notes": ["The spectrum is that of independent particles, without local fields or spin–orbit coupling. The free electrons' damping isn't calculated, but taken as 0.1 eV. The transitions between bands are smeared by 0.1 eV, and their lifetimes, which would smooth peaks and dips, are left out.", "A reflectance is a flat surface's at normal incidence, and the colour is that of its mirror reflection in daylight. They and ε are means over polarisations. The film is free-standing and has that mean ε, and the sunlight is AM1.5G. The sphere is far smaller than the wavelength, and a value for a range is a mean over photon energy. The dip is the lowest clear local minimum from 390 to 750 nm, and its place is only rough.", "The lowest plasmon is taken as the first energy at which ε₁ rises through zero with an ε₂ under 2, or under 5 if that zero is sharp. The strongest peak of energy loss can lie far higher. Over 8 eV ε₁ often grazes zero, so the plasmon can be many eV wide, and another zero could have counted. Its energy hasn't been tested against measurement."], "structure": {"cell": {"a": 4.232, "b": 5.846, "c": 12.687}, "sites": [["Ir", "2a", 0, 0, 0], ["Ir", "4i", 0, 0, 0.3295], ["Ir", "4j", 0.5, 0, 0.162], ["Al", "4h", 0, 0.2313, 0.5], ["Al", "8l", 0, 0.2595, 0.1624]], "relaxed_in": "r²SCAN", "starting_structure": "a calculated one from the Alexandria database"}, "values": {"unscreened_plasma_energy_of_free_electrons_eV": 4.41, "least_unscreened_plasma_energy_over_polarisations_eV": 3.13, "polarisation_of_plasmon_and_onset": "along a", "lowest_plasmon_eV": 20.92, "interband_onset_eV": null, "reflectance_percent": {"450 nm": 44, "550 nm": 53, "633 nm": 50, "650 nm": 49}, "permittivity_at_633_nm": {"ε1": 6.1, "ε2": 20}, "dip_in_reflectance": {"wavelength_nm": 740, "reflectance_percent": 46}, "interband_ε2": {"0.5 eV": 44, "0.75 eV": 42, "1 eV": 21, "1.25 eV": 14, "1.5 eV": 15, "2 eV": 21, "3 eV": 9.4, "5 eV": 7.2}, "colour_CIELAB": {"L*": 78, "a*": -6, "b*": 7, "C*": 10}, "sunlight_absorbed_by_an_opaque_piece_percent": 46, "daylight_through_a_10_nm_film_percent": 23, "width_of_hyperbolic_range_eV": 0.0, "absorption_of_a_small_sphere_in_water_um2_per_um3": {"400 to 700 nm": 17, "700 to 1350 nm": 7.0}, "mean_interband_ε2_from_800_to_2500_nm": 27}, "ground_state": {"method": "r²SCAN", "program": "dft", "energy_above_hull_meV_per_atom": 8, "magnetic_order": "none"}, "notes_on_the_results": {"notes": ["The DFT code found the electrons' ground state again for the spectrum, with its own PAW datasets, at the structure that an earlier build had relaxed. The spectrum's ε₁ includes, at each photon energy, the part from the empty bands above those that are summed, and from the atoms' cores where their datasets allow that.", "The free electrons' plasma energy is 4.41 eV (5.7 along a, 3.1 along b and 4.0 along c). The plasmon is given for light polarised along a, where the crystal conducts best. That polarisation's ε₁ first rises through zero at 1.55 eV, but with an ε₂ of 10 that is too damped to count as a plasmon. The lowest zero that is sharp, or has little loss, is the plasmon at 20.92 eV.", "Up to 8 eV, the mean ε₂ of the transitions between bands has local peaks of 48 at 0.6 eV and 21 at 2.1 eV. For light polarised along a, the ε₂ of the transitions between bands is already over 1 at 0.3 eV, the lowest energy that is looked at, so no onset is given. A clear window, in which it stays under 1 just above the plasmon, is looked for only where the plasmon lies under 5 eV.", "At 633 nm, depending on the polarisation, it reflects 46% along a, 55% along b and 48% along c, a contrast of 10 points by the unrounded values.", "Between 0.5 and 5 eV, a small sphere of it in water absorbs with its most prominent peak at 1.48 eV, where its cross-section for each volume is 10 μm² per μm³ and ε is −2.3 + 9.9i for the polarisation that absorbs most. By 5 eV that cross-section has risen further, to 49. The sphere's plasmon needs ε₁ near −3.5 and a small ε₂.", "From 0.55 eV to 1.54 eV, ε₁ is negative for one polarisation and positive for another, and that is the widest of several such stretches. But to count as hyperbolic it has to be larger in size than ε₂ in both, and no such range is 0.05 eV wide. Within that stretch it comes nearest at 1.28 eV, where ε is −9.9 + 12i along a, 14 + 17i along b and −9.4 + 16i along c.", "ε₁ only grazes zero at the plasmon of 20.92 eV, so a small change in ε₁ would remove that crossing. At energies just above the plasmon it stays under 0.04, and it turns negative again at 21.35 eV. Its widest positive stretch after that is from 23.14 eV to the spectrum's end, at 24.00 eV."]}, "run_times": {"this_property": ["r²SCAN single point with independent-particle optics (11 atoms, 432 k-points, 75 empty bands, k·p interpolation between the k-points): 63 s on 16 vCPUs (Intel Xeon)."]}}